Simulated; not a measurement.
{"formula": "Ca2MnPt3", "space_group": "R-3m", "property": "relaxed structure and formation energy", "method": {"name": "r²SCAN", "program": "our DFT code", "known_error": "On magnetic metals in our tests, it missed measured formation enthalpies by 0.08 eV per atom and volumes by 2% on average. Its competing phases and elements may have used one too. Put on one zero, their energies agreed within 0.13 meV per atom in nine of ten, but about one magnetic run in fifty ended in another state."}, "notes": ["A learned potential took the relaxation's first steps, and DFT finished it. No distortion of lower symmetry was looked for, except any that an order of spins or orbitals brings, so the crystal may be unstable against one.", "The values with spin–orbit coupling rest on a further run, with no atom moved and the spins started along c. All the others leave it out. In our tests on six compounds, our DFT code and VASP differed by 0.01 eV per atom on average in the coupling's effect on the formation energy.", "The hull is built from a list of measured and predicted phases of these elements, in the same method. Most of those were relaxed by a learned potential and then loosely by DFT, which in a few left the potential's cell as it was.", "In our tests the cohesive energies of 22 transition metals missed by 0.4 eV per atom on average, and a compound carries its elements' errors in proportion.", "The states at the Fermi level are averaged over about 0.1 eV.", "The formation energy is relative to fcc Ca, antiferromagnetic δ-Mn (lower in r²SCAN than its usual form) and fcc Pt.", "Our list of phases has no other structure of this formula, so none was compared.", "r²SCAN can give a metal moments that are too large, or that the real one lacks, and can choose the wrong order."], "values": {"formation_energy_eV_per_atom": -0.945, "energy_above_hull_meV_per_atom": 0, "cohesive_energy_eV_per_atom": 5.02, "band_gap_eV": 0.0, "states_at_fermi_level_per_eV_per_atom": 0.42, "unenhanced_sommerfeld_coefficient_mJ_per_K2_per_mol_of_atoms": 0.99, "density_g_per_cm3": 10.65, "volume_Å3_per_atom": 18.72, "magnetic_order": "antiferromagnetic", "kind_of_order_is_decided_in_this_method": true, "net_moment_μB_per_formula_unit": 0.0, "formation_energy_with_spin_orbit_eV_per_atom": -0.921, "band_gap_with_spin_orbit_eV": 0.0, "states_at_fermi_level_with_spin_orbit_per_eV_per_atom": 0.45, "dimensions_of_bonding": 3, "is_polar": false, "nearest_neighbours_Å": {"Mn–Pt": 2.63, "Ca–Pt": 3.06}, "neighbours": {"Ca": "9 Pt (3 at 3.06 and 6 at 3.20 Å), 4 Ca (1 at 3.12 and 3 at 3.39 Å) and 3 Mn at 3.27 Å", "Mn": "6 Pt at 2.63 Å and 6 Ca at 3.27 Å [icosahedron]", "Pt": "2 Mn at 2.63 Å, 4 Pt at 2.79 Å and 6 Ca (2 at 3.06 and 4 at 3.20 Å) [icosahedron]"}, "lowest_mixture_of_other_formulas": [{"formula": "Ca2Pt3", "space_group": "Immm", "share_of_atoms": 0.417, "formation_energy_eV_per_atom": -1.006, "structure_is_from": "Alexandria"}, {"formula": "Ca2MnPt2", "space_group": "Immm", "share_of_atoms": 0.417, "formation_energy_eV_per_atom": -0.855, "structure_is_from": "Alexandria"}, {"formula": "MnPt", "space_group": "P4/mmm", "share_of_atoms": 0.167, "formation_energy_eV_per_atom": -0.76, "structure_is_from": "the Materials Project"}], "energy_above_that_mixture_meV_per_atom": -43}, "structure": {"cell": {"a": 5.585, "c": 12.476}, "sites": [["Ca", "6c", 0, 0, 0.3751], ["Mn", "3a", 0, 0, 0], ["Pt", "9d", 0.5, 0, 0.5]], "relaxed_in": "r²SCAN", "before_relaxation": {"source": "a guess, made by putting other elements into another crystal's structure, and relaxing or resizing it with learned potentials", "space_group": "R-3m", "cell": {"a": 5.589, "c": 12.504}, "sites": [["Ca", "6c", 0, 0, 0.3753], ["Mn", "3a", 0, 0, 0], ["Pt", "9d", 0.5, 0, 0.5]]}}, "notes_on_the_results": {"notes": ["The relaxed crystal is itself among the listed phases, one built by analogy with a form of Ca₂Pt₃Zn."]}, "run_times": {"relaxation_and_ground_state": ["The learned potential PET-OMat, first guess at the structure, which DFT may not use (6 atoms): 11 s on 4 vCPUs (AMD EPYC).", "Our DFT code, r²SCAN single point, 6 runs (spin-polarised): from 7 s (6 atoms, 80 k-points) to 21 s (6 atoms, 784 k-points) on 4 vCPUs, summing to 80 s.", "Our DFT code, r²SCAN single point, 3 runs (12 atoms, spin-polarised): from 13 s (392 k-points) to 17 s (250 k-points, light settings) on 16 vCPUs (AMD EPYC), summing to 47 s.", "Our DFT code, r²SCAN relaxation, 2 runs (6 atoms, spin-polarised): 8 s (7×7×7 k-mesh, 5 steps) and 12 s (784 k-points, 4 steps) on 16 vCPUs (AMD EPYC).", "Our DFT code, r²SCAN single point with band energies (12 atoms, 392 k-points, bands at 150 k-points, spin-polarised): 34 s on 16 vCPUs (AMD EPYC).", "Our DFT code, r²SCAN single point with density of states (12 atoms, 108 k-points, 864-point k-mesh for the density of states, spin-polarised): 17 s on 16 vCPUs (AMD EPYC).", "Our DFT code, r²SCAN+SOC single point with density of states (12 atoms, 108 k-points, 864-point k-mesh for the density of states): 2.5 min on 16 vCPUs (AMD EPYC).", "Together these used 78 vCPU-minutes."]}}